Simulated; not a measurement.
{"formula": "Ti(TeO3)2", "space_group": "P2_1/c", "property": "electronic permittivity and Born charges", "method": {"name": "HSE06 perturbation theory, with the ions held, on the structure from r²SCAN", "program": "dft", "known_error": "In our tests of HSE06 on 19 crystals without moments, the electronic permittivity was typically 2% from the measured one, and at worst 35% too low."}, "notes": ["The indices and the reflectance, at normal incidence, hold well below the gap and above the vibrations, and the polarisability is by Clausius and Mossotti's relation. A single permittivity is a mean over directions, and the single index and the reflectance follow from the mean electronic permittivity. The principal indices are listed lowest first, and the birefringence is their spread.", "Tensors have x along a and y in the plane of a and b, and a Born tensor is that of the atom at its site's listed position, with a row for each direction of the field. An element's sites are numbered in the structure's order.", "The structure's stability wasn't tested in HSE06.", "The values leave out spin–orbit coupling.", "The remaining notes are on the crystal's structure and ground state.", "The gap in r²SCAN is typically 20 to 30% too narrow, by our tests."], "caution": "Some of these results are doubtful; see the notes after them.", "values": {"electronic_permittivity": 4.21, "refractive_index": 2.05, "principal_refractive_indices": [1.958, 2.092, 2.103], "birefringence": 0.145, "reflectance_below_the_gap": 0.119, "electronic_polarisability_Å3_per_formula_unit": 17.0, "electronic_permittivity_tensor": [[4.38, 0, 0.15], [0, 4.38, 0], [0.15, 0, 3.88]], "born_charges_e": [{"site": "Ti", "mean": 6.49, "tensor": [[7.24, -0.49, -0.53], [1.47, 6.11, 0.2], [1.17, -0.32, 6.11]]}, {"site": "Te", "mean": 3.89, "tensor": [[4.06, -0.01, 0.41], [-0.13, 4.43, -1.05], [-0.15, -1.15, 3.17]]}, {"site": "O1", "mean": -2.35, "tensor": [[-3.27, -0.81, 1.75], [-1.4, -1.54, 1.1], [1.15, 0.53, -2.24]]}, {"site": "O2", "mean": -2.55, "tensor": [[-1.69, -0.8, -0.59], [-1.22, -4.05, -0.73], [-0.83, -1.48, -1.9]]}, {"site": "O3", "mean": -2.23, "tensor": [[-2.72, -1.17, -1.31], [-0.92, -1.89, -0.53], [-0.76, -0.3, -2.09]]}]}, "structure": {"cell": {"a": 4.878, "b": 8.441, "c": 7.135, "beta": 110.01}, "sites": [["Ti", "2a", 0, 0, 0], ["Te", "4e", 0.3959, 0.1486, 0.6835], ["O", "4e", 0.1092, 0.0655, 0.7733], ["O", "4e", 0.2851, 0.1379, 0.1847], ["O", "4e", 0.2999, 0.668, 0.5708]], "relaxed_in": "r²SCAN", "starting_structure": "a guess, made by putting other elements into another crystal's structure, and relaxing or resizing it with learned potentials"}, "ground_state": {"method": "r²SCAN", "program": "dft", "energy_above_hull_meV_per_atom": 25, "magnetic_order": "none"}, "notes_on_the_results": {"notes": ["Those differ slightly, which adds to the error of any difference between the runs, and can by itself fail a check.", "The field's k-mesh was a little too coarse. So HSE06's response is corrected by two thirds of the change that r²SCAN shows from that mesh to a converged one, since HSE06's electronic permittivity changed by about that share in our tests. Uncorrected, the mean electronic permittivity is 4.15."]}, "run_times": {"this_property": ["HSE06 single point (18 atoms, 12 k-points): 12 s on 16 vCPUs (AMD EPYC).", "HSE06 DFPT permittivity and Born charges with their ground state (18 atoms, 12 k-points): 11 min on 16 vCPUs (AMD EPYC).", "r²SCAN DFPT permittivity and Born charges with their ground state (18 atoms, 12 k-points): 50 s on 16 vCPUs (AMD EPYC).", "r²SCAN DFPT permittivity and Born charges with their ground state (18 atoms, 40 k-points, further k-points of its own for the field's response): 17 s on 16 vCPUs (AMD EPYC).", "Together these used 3.2 vCPU-hours."]}}